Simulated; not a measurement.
{"formula": "SrCa2CdBr8", "space_group": "P2/m", "property": "orbital make-up of the electronic states", "method": {"name": "r²SCAN+rVV10, with Löwdin's projections of the states", "program": "our DFT code", "known_error": "In our tests on 61 crystals, our DFT code and VASP agreed within 0.05 eV on a centre and 1 point on a share nine times in ten, but another choice of orbitals often changes a share by 10 to 60% of itself, and typically moves a centre by 0.1 eV, or by 0.3 for an early metal's d and 0.7 for a metal's p."}, "notes": ["Our DFT code projects the states on free atoms' orbitals, made orthogonal by Löwdin's method, and our own script averages over energy, so counts and shares are approximate.", "A shell's centre is the mean energy of the middle 80% of its filled states, over all its element's atoms, and its marks are the means around their 10% and 90% points. Its count includes its share of the bonds, so a formally empty shell has one too.", "In our tests against measurement (in arXiv:1505.05245 and arXiv:2007.11150), r²SCAN put the d states of Zn and Cd 1.6 to 3.2 eV too high.", "Energies are from the valence-band top, and states are counted down to −17 eV. A shell may have gaps between its marks, so its centre is a mean and needn't be a level. Weight in a distant band can pull a mark far out, and the centre too.", "The shares of the highest filled and the lowest empty state are means over any states that are degenerate with them. Those within 0.3 eV can differ, since a flatter band nearby can outweigh that state.", "The empty d shells of Sr and Ca are projected on for the shares, and not for the counts.", "The d shells of Sr and Ca are wide enough to take in part of the neighbours' states, so their weight in the filled states can be too high.", "These states are calculated without spin–orbit coupling, which would split Br 4p.", "The remaining notes are on the crystal's structure and ground state.", "The gap of a halide in r²SCAN+rVV10 is typically 25 to 35% too narrow, by our tests."], "caution": "Some of these results are doubtful; see the notes after them.", "structure": {"cell": {"a": 6.523, "b": 8.634, "c": 6.89, "beta": 90.25}, "sites": [["Sr", "1a", 0, 0, 0], ["Ca", "2l", 0.5, 0.2584, 0.5], ["Cd", "1b", 0, 0.5, 0], ["Br", "2m", 0.2629, 0, 0.6424], ["Br", "2n", 0.2474, 0.5, 0.6618], ["Br", "4o", 0.2463, 0.27, 0.1542]], "relaxed_in": "r²SCAN+rVV10", "starting_structure": "a calculated one from the Alexandria database"}, "values": {"filled_shells": {"Cd 4d": {"electrons_per_atom": 10.0, "centre_eV": -7.0, "lower_mark_eV": -7.1, "upper_mark_eV": -6.9}, "Br 4p": {"electrons_per_atom": 5.7, "centre_eV": -1.19, "lower_mark_eV": -2.4, "upper_mark_eV": -0.3}}, "shares_within_0.3_eV_of_the_valence_band_top_percent": {"Br 4p": 97, "Ca 3d": 1, "Sr 4d": 1, "the rest": 1}, "shares_within_0.3_eV_of_the_conduction_band_bottom_percent": {"Br 4p": 16, "Ca 3d": 10, "Sr 4d": 6, "the rest": 68}, "shares_of_the_highest_filled_state_percent": {"Br 4p": 99}, "shares_of_the_lowest_empty_state_percent": {"Br 4p": 11, "Sr 4d": 6, "Ca 3d": 4, "the rest": 78}}, "ground_state": {"method": "r²SCAN+rVV10", "program": "our DFT code", "energy_above_hull_meV_per_atom": 38, "magnetic_order": "none"}, "notes_on_the_results": {"notes": ["The rest of the states lies in shells that aren't named, such as most elements' outer s, or in no orbital, as between the atoms. At the conduction-band bottom it is so large that the named shells are a poor description. Most metals' empty p shells aren't projected on, so their neighbours' counts and shares take in part of that weight."]}, "run_times": {"this_property": ["Our DFT code, r²SCAN+rVV10 single point with density of states, 2 runs (12 atoms, 48 k-points, 504-point k-mesh for the density of states): 28 to 47 s each on 16 vCPUs (Intel Xeon).", "Of these, the runs added for the analysis of the shells (methods run: r²SCAN+rVV10) used 7.5 vCPU-minutes.", "Of these, the runs added for the analysis of the band edges (methods run: r²SCAN+rVV10) used 13 vCPU-minutes.", "A calculation may also rest on runs that weren't added for it."]}}